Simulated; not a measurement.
{"formula": "GaN", "space_group": "F-43m", "property": "the electronic and static permittivities, Born charges and optical vibrations at Γ", "method": {"name": "the dielectric response, starting from the crystal as relaxed in LDA", "program": "our DFT code", "run_in": "LDA", "as_run": ["Our DFT code calculated the response to a field and the vibrations at Γ by perturbation theory in LDA, for the relaxed crystal. The k-mesh may be coarse for the vibrations. It wasn't refined further, since a small error in their forces would change the static permittivity by under 4%."], "by_quantity": ["birefringence: LDA, of the electrons alone, at long wavelengths; in size", "refractive index: LDA, of the electrons alone, at long wavelengths"], "in_general": "Perturbation theory gives the electronic permittivity and, except in most magnets, the Born charges. Where it can't take the ground state's functional, another stands in. Harmonic vibrations give the ions' part. Against measurements, r²SCAN's electronic permittivity was typically 5% off (HSE06's 2%), at worst 31% high or 66% low, and the top frequency 3%. Across 120 crystals, r²SCAN's static permittivity was typically 4% off below 20, and 21% above. Our DFT code gives the electrons' response and force constants. A repeat uses VASP. Our own scripts take slopes where runs give only forces or Berry phases, impose symmetry and sum rules, find the modes, and apply Gonze and Lee's formulas."}, "notes": ["Our DFT code calculated the response to a field and the vibrations at Γ by perturbation theory in LDA, for the relaxed crystal. The k-mesh may be coarse for the vibrations. It wasn't refined further, since a small error in their forces would change the static permittivity by under 4%."], "structure": {"cell": {"a": 4.455}, "sites": [["Ga", "4a", 0, 0, 0], ["N", "4c", 0.25, 0.25, 0.25]], "relaxed_in": "LDA", "starting_structure": "a calculated one from the Open Quantum Materials Database"}, "values": {"electronic_permittivity": 5.77, "static_permittivity": 10.1, "refractive_index": 2.401, "birefringence": 0, "lowest_optical_vibration_at_Γ_in_cm⁻¹": 553, "highest_vibration_at_Γ_without_the_longitudinal_shift_in_cm⁻¹": 553, "highest_vibration_at_Γ_with_the_longitudinal_shift_in_cm⁻¹": 732}, "notes_on_the_results": {"notes": ["Electronic permittivity ε∞, with the ions held: 5.77. Well below the gap and above the vibrations, the mean gives a refractive index of 2.401.", "Born charges in e, as means over directions: Ga +2.63, N −2.63.", "Static permittivity, with the ions free and the cell held: 10.1. The ions' part comes from the vibration at 553 cm⁻¹, whose kinetic energy is 83% N and 17% Ga.", "Optical vibrations at Γ, without the longitudinal shift, in cm⁻¹: 553* (×3). Those marked * are infrared-active. With the field that a long polar wave brings, the highest frequency in any direction is 732 cm⁻¹."]}, "run_times": {"this_calculation": ["Our DFT code, LDA DFPT Γ-point phonons, permittivity and Born charges with their ground state (2 atoms, 9×9×9 k-mesh, 10×10×10 k-mesh for the field's response in a reduced basis): 12 s on 4 vCPUs (AMD EPYC)."]}}